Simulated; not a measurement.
{"formula": "Zn8Ga2Al", "space_group": "C2/m", "property": "relaxed structure and formation energy", "method": {"name": "r²SCAN", "program": "dft", "known_error": "On alloys and other crystals with few anions or none in our tests, it missed measured formation enthalpies by 0.05 eV per atom and volumes by 1.5% on average. Its competing phases and elements may have used any of our builds. Put on one zero, their energies agreed within 0.13 meV per atom in nine of ten, but about one magnetic run in fifty ended in another state."}, "notes": ["A learned potential took the relaxation's first steps, and DFT finished it. No distortion of lower symmetry was looked for, except any that an order of spins or orbitals brings, so the crystal may be unstable against one.", "The hull is built from a list of measured and predicted phases of these elements, in the same method. Most of those were relaxed by a learned potential and then loosely by DFT, which in a few left the potential's cell as it was.", "The states at the Fermi level are averaged over about 0.1 eV.", "A label such as Zn1 counts that element's sites, in the structure's order.", "The formation energy is relative to hcp Zn, α-Ga and fcc Al.", "Our list of phases has no other structure of this formula, so none was compared."], "caution": "Some of these results are doubtful; see the notes after them.", "values": {"formation_energy_eV_per_atom": 0.047, "energy_above_hull_meV_per_atom": 47, "cohesive_energy_eV_per_atom": 1.87, "band_gap_eV": 0.0, "states_at_fermi_level_per_eV_per_atom": 0.24, "unenhanced_sommerfeld_coefficient_mJ_per_K2_per_mol_of_atoms": 0.56, "density_g_per_cm3": 6.72, "volume_Å3_per_atom": 15.48, "magnetic_order": "none", "dimensions_of_bonding": 3, "is_polar": false, "nearest_neighbours_Å": {"Zn–Ga": 2.49, "Zn–Zn": 2.51, "Zn–Al": 2.58}, "neighbours": {"Zn1": "8 Zn at 2.51 to 2.88 Å, 1 Al at 2.58 Å and 2 Ga at 2.79 Å", "Zn2": "3 Ga (1 at 2.49 and 2 at 2.83 Å), 7 Zn at 2.51 to 3.05 Å and 1 Al at 2.98 Å", "Zn3": "3 Ga (1 at 2.50 and 2 at 2.96 Å), 6 Zn at 2.56 to 2.98 Å and 2 Al at 2.74 Å", "Zn4": "9 Zn at 2.56 to 2.98 Å, 2 Al at 2.75 Å and 1 Ga at 3.10 Å [cuboctahedron]", "Ga": "9 Zn at 2.49 to 3.10 Å and 2 Ga at 3.02 Å", "Al": "12 Zn at 2.58 to 2.98 Å [cuboctahedron]"}, "shortest_distances_of_other_pairs_Å": {"Al–Al": 3.84}, "lowest_mixture_of_other_formulas": [{"formula": "Zn", "share_of_atoms": 0.727}, {"formula": "Ga", "share_of_atoms": 0.182}, {"formula": "Al", "share_of_atoms": 0.091}], "energy_above_that_mixture_meV_per_atom": 47}, "structure": {"cell": {"a": 16.202, "b": 3.837, "c": 5.964, "beta": 113.26}, "sites": [["Zn", "4i", 0.0835, 0, 0.4678], ["Zn", "4i", 0.1706, 0, 0.9226], ["Zn", "4i", 0.3704, 0, 0.8045], ["Zn", "4i", 0.4577, 0, 0.2672], ["Ga", "4i", 0.2811, 0, 0.3539], ["Al", "2a", 0, 0, 0]], "relaxed_in": "r²SCAN", "before_relaxation": {"source": "a calculated one from the Alexandria database", "space_group": "C2/m", "cell": {"a": 14.214, "b": 3.982, "c": 6.353, "beta": 104.42}, "sites": [["Zn", "4i", 0.0881, 0, 0.4479], ["Zn", "4i", 0.1803, 0, 0.9043], ["Zn", "4i", 0.3652, 0, 0.8328], ["Zn", "4i", 0.4586, 0, 0.2775], ["Ga", "4i", 0.2727, 0, 0.3594], ["Al", "2a", 0, 0, 0]]}}, "notes_on_the_results": {"notes": ["The crystal's relaxation moved far from the starting structure.", "No lower state came from starting with parallel spins."]}, "run_times": {"relaxation_and_ground_state": ["The learned potential PET-MAD, first guess at the structure, which DFT may not use (11 atoms): 9 s on 4 vCPUs (Intel Xeon).", "r²SCAN single point, 2 runs (11 atoms): 11 s (200 k-points, light settings) and 13 s (72 k-points, spin-polarised) on 4 vCPUs (AMD EPYC).", "r²SCAN single point, 3 runs (11 atoms): from 8 s (200 k-points, spin-polarised, light settings) to 13 s (560 k-points) on 16 vCPUs (AMD EPYC), summing to 30 s.", "r²SCAN relaxation, 2 runs (11 atoms): 25 s (225 k-points, 14 steps) and 29 s (560 k-points, 9 steps) on 16 vCPUs (AMD EPYC).", "r²SCAN single point with band energies (11 atoms, 288 k-points, bands at 372 k-points): 12 s on 16 vCPUs (AMD EPYC).", "Together these used 28 vCPU-minutes."]}}